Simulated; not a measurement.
{"formula": "ScCo2NiB", "space_group": "P4/mmm", "property": "magnetic ordering temperature, exchange couplings and magnons", "method": {"name": "r²SCAN linear response, with a classical Monte Carlo", "program": "The DFT code and UppASD 6.0.2"}, "notes": ["The spins are turned slightly, with all the electrons free to relax, and the energy is mapped on E = −Σ J e·e over pairs of unit vectors, so a positive J favours parallel spins.", "The Curie–Weiss temperature is much rougher than an ordering temperature, and can have the wrong sign where couplings compete.", "A coupling's neighbours are the number of such pairs that an atom of its first site has, on average.", "The remaining notes are on the crystal's structure and ground state.", "r²SCAN puts the magnetic metals Cr, Fe and Co too low in energy beside many of their compounds, so one that has been made can seem unstable, most of all where that element is among its competing phases.", "r²SCAN can give a metal moments that are too large, or that the real one lacks, and can choose the wrong order."], "caution": "Some of these results are doubtful; see the notes after them.", "values": {"neel_temperature_K": 405, "mean_field_temperature_K": 508, "curie_weiss_temperature_K": -222, "model_keeps_the_order": true, "magnon_bandwidth_meV": 435, "fastest_magnon_speed_km_per_s": 150, "slowest_magnon_speed_km_per_s": 62, "mean_spins_with_what_they_induce_μB": {"Co": 0.94}, "chief_couplings": [{"pair": "Co–Co", "distance_Å": 2.73, "neighbours": 4, "spins": "opposed", "J_meV": -7.8}, {"pair": "Co–Co", "distance_Å": 3.87, "neighbours": 2, "spins": "parallel", "J_meV": -5.6}, {"pair": "Co–Co", "distance_Å": 3.87, "neighbours": 2, "spins": "parallel", "J_meV": 1.2}, {"pair": "Co–Co", "distance_Å": 3.88, "neighbours": 2, "spins": "parallel", "J_meV": 10.3}, {"pair": "Co–Co", "distance_Å": 4.75, "neighbours": 8, "spins": "opposed", "J_meV": -9.3}, {"pair": "Co–Co", "distance_Å": 5.47, "neighbours": 4, "spins": "parallel", "J_meV": 10.8}, {"pair": "Co–Co", "distance_Å": 5.47, "neighbours": 8, "spins": "parallel", "J_meV": -4.2}, {"pair": "Co–Co", "distance_Å": 6.11, "neighbours": 8, "spins": "opposed", "J_meV": 1.6}, {"pair": "Co–Co", "distance_Å": 7.73, "neighbours": 2, "spins": "parallel", "J_meV": 2.7}, {"pair": "Co–Co", "distance_Å": 7.73, "neighbours": 2, "spins": "parallel", "J_meV": 1.4}]}, "structure": {"cell": {"a": 3.866, "c": 3.881}, "sites": [["Sc", "1a", 0, 0, 0], ["Co", "2e", 0, 0.5, 0.5], ["Ni", "1c", 0.5, 0.5, 0], ["B", "1d", 0.5, 0.5, 0.5]], "relaxed_in": "r²SCAN", "starting_structure": "a calculated one from the Alexandria database"}, "ground_state": {"method": "r²SCAN", "program": "dft", "energy_above_hull_meV_per_atom": 86, "magnetic_order": "antiferromagnetic"}, "notes_on_the_results": {"notes": ["In this calculation it is a metal.", "All of one atom's couplings add up to: Co +131 meV. In such a sum each counts as positive where it favours this order. The model fades them out between 12 and 24 Å, and each sum is of the faded ones, though the chief couplings are given whole. In the model, parallel spins lie 94 meV per spin above this order, with the structure held.", "In the model this order is stable against every small turn, so no spiral, canting or other order lies lower.", "Moments this small change their size as they turn, which the model leaves out, so the temperatures may be wrong by a factor of two or more. Couplings that oppose this order cancel 41% of those that favour it. The Monte Carlo's figure is sensitive to errors in that share.", "The magnons are from linear spin-wave theory without anisotropy. The higher magnons would be broadened by the electrons' spin flips. The model holds these small moments at a fixed size, so its magnons may be far off.", "The response is on a k-mesh of 1,458 points, with a smearing of 0.1 eV.", "A metal's distant couplings converge slowly. In our test on 142 metals of up to 16 atoms, by the force theorem, a k-mesh 1.5 times as fine, with the couplings faded out by 36 Å, changed the mean-field temperature by a median 1%. It changed those stiffnesses and magnon speeds that we would give as values by a median 3%, and one in ten by over 14%, and it reversed the order's stability against small turns in 9 of the metals."]}, "run_times": {"this_property": ["r²SCAN single point (5 atoms, 250 k-points, spin-polarised, light settings): 13 s on 4 vCPUs (Intel Xeon).", "r²SCAN single point with exchange couplings (5 atoms, 1,458 k-points, spin-polarised): 8.5 min on 4 vCPUs (Intel Xeon).", "UppASD, classical Heisenberg Monte Carlo temperature scan with the model's ground state and spin waves (2 spins and 2,012 couplings per cell, supercells of some thousands of spins): 7.9 min on 4 vCPUs (AMD EPYC).", "Together these used 67 vCPU-minutes."]}}